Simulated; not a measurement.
{"formula": "Y2Mn3FeGe4", "space_group": "P-4m2", "property": "magnetic moments under pressure", "method": {"name": "r²SCAN, from cells of slightly less and more volume with the shape and atoms relaxed, at 0 K", "program": "dft", "known_error": "In our tests of r²SCAN on three strongly magnetic metals, the net moment's fall with pressure was within 12% of the measured one in two of them, but three times too small in YFe₂, and in 29 crystals whose d ln m/d ln V was 1 or more, another meta-GGA found no magnetic order in half, and typically differed by a factor of two in the rest."}, "notes": ["The remaining notes are on the crystal's structure and ground state.", "r²SCAN puts the magnetic metals Cr, Fe and Co too low in energy beside many of their compounds, so one that has been made can seem unstable, most of all where that element is among its competing phases.", "r²SCAN can give a metal moments that are too large, or that the real one lacks, and can choose the wrong order."], "values": {"log_moment_slope_with_log_volume": 0.73, "hydrostatic_bulk_modulus_GPa": 90.5}, "structure": {"cell": {"a": 4.03, "c": 10.865}, "sites": [["Y", "2g", 0, 0.5, 0.2551], ["Mn", "1a", 0, 0, 0], ["Mn", "1b", 0.5, 0.5, 0], ["Mn", "1c", 0.5, 0.5, 0.5], ["Fe", "1d", 0, 0, 0.5], ["Ge", "2g", 0, 0.5, 0.6309], ["Ge", "2g", 0, 0.5, 0.8615]], "relaxed_in": "r²SCAN", "starting_structure": "a guess, made by putting other elements into another crystal's structure, and relaxing or resizing it with learned potentials"}, "ground_state": {"method": "r²SCAN", "program": "dft", "energy_above_hull_meV_per_atom": 2, "magnetic_order": "ferrimagnetic"}, "notes_on_the_results": {"notes": ["With 2% less and more volume (steps of 0.02 in ln V), and the shape and atoms relaxed, in the same magnetic order, the pressure changes by +1.88 and −1.74 GPa, which is a bulk modulus of 90.5 GPa. Each 1% of volume changes a by 0.35% and c by 0.31%.", "The integral of the spin density's size, which is 1.50 μB per atom, changes by −1.51% when squeezed and by +1.42% when stretched, so d ln m/d ln V is 0.73. The net moment changes by −0.086 and +0.073 μB per formula unit."]}, "run_times": {"this_property": ["r²SCAN relaxation in a fixed cell, 5 runs (10 atoms, 486 k-points, spin-polarised): from 29 s (3 steps) to 39 s (4 steps) on 16 vCPUs (AMD EPYC), summing to 2.9 min."]}}